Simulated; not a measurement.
{"formula": "Ag5Sc2F12", "space_group": "C2/m", "property": "relaxed structure and formation energy", "method": {"name": "r²SCAN", "program": "dft", "known_error": "On oxides and halides in our tests, it missed measured formation enthalpies by 0.07 eV per atom and volumes by 1% on average. Its competing phases and elements may have used any of our builds. Put on one zero, their energies agreed within 0.13 meV per atom in nine of ten, but about one magnetic run in fifty ended in another state."}, "notes": ["The hull is built from a list of measured and predicted phases of these elements, in the same method. Most of those were relaxed by a learned potential and then loosely by DFT, which in a few left the potential's cell as it was.", "In our tests the cohesive energies of 22 transition metals missed by 0.4 eV per atom on average, and a compound carries its elements' errors in proportion.", "A label such as Ag1 counts that element's sites, in the structure's order.", "The formation energy is relative to fcc Ag, hcp Sc (ferromagnetic in r²SCAN, unlike the real metal; the moments lower that metal by about 40 meV per Sc atom) and F₂ molecules.", "Our list of phases has no other structure of this formula, so none was compared.", "Its gap is called direct or indirect in the zone of the magnetic cell, which is twice as large as the crystal's primitive cell and folds its bands.", "r²SCAN can choose the wrong magnetic order, or give one to a crystal that really has none."], "caution": "Some of these results are doubtful; see the notes after them.", "structure": {"cell": {"a": 12.115, "b": 7.464, "c": 6.609, "beta": 119.98}, "sites": [["Ag", "2a", 0, 0, 0], ["Ag", "4i", 0.2674, 0, 0.5384], ["Ag", "4i", 0.3006, 0, 0.983], ["Sc", "4h", 0, 0.2507, 0.5], ["F", "4i", 0.1001, 0, 0.6685], ["F", "4i", 0.4933, 0, 0.6769], ["F", "8j", 0.0664, 0.188, 0.2689], ["F", "8j", 0.1881, 0.3076, 0.716]], "relaxed_in": "r²SCAN", "before_relaxation": {"source": "a calculated one from the Alexandria database", "space_group": "C2/m", "cell": {"a": 12.189, "b": 7.848, "c": 6.93, "beta": 122.95}, "sites": [["Ag", "2a", 0, 0, 0], ["Ag", "4i", 0.268, 0, 0.531], ["Ag", "4i", 0.3057, 0, 0.9894], ["Sc", "4h", 0, 0.2477, 0.5], ["F", "4i", 0.1122, 0, 0.6541], ["F", "4i", 0.4903, 0, 0.6709], ["F", "8j", 0.0534, 0.1871, 0.2721], ["F", "8j", 0.1912, 0.3117, 0.7259]]}}, "values": {"formation_energy_eV_per_atom": -2.443, "energy_above_hull_meV_per_atom": 58, "cohesive_energy_eV_per_atom": 4.18, "band_gap_eV": 0.24, "gap_is_direct": false, "least_direct_gap_eV": 0.27, "density_g_per_cm3": 5.5, "volume_Å3_per_atom": 13.62, "magnetic_order": "antiferromagnetic", "kind_of_order_is_decided_in_this_method": true, "net_moment_μB_per_formula_unit": 0.0, "dimensions_of_bonding": 3, "is_polar": false, "nearest_neighbours_Å": {"Sc–F": 2.04, "Ag–F": 2.08}, "neighbours": {"Ag1": "4 F at 2.08 Å [AgF₄ square, angles 85 to 95°]", "Ag2": "6 F at 2.41 to 2.60 Å and 1 Ag at 2.76 Å [4 more F at 2.92 to 2.95 Å]", "Ag3": "6 F (4 at 2.27 to 2.40 and 2 at 2.80 Å) and 1 Ag at 2.76 Å", "Sc": "8 F at 2.04 to 2.22 Å", "F1": "2 Sc at 2.21 Å and 2 Ag at 2.27 and 2.57 Å", "F2": "2 Sc at 2.22 Å and 2 Ag at 2.38 and 2.41 Å", "F3": "2 Ag at 2.08 and 2.60 Å and 1 Sc at 2.10 Å", "F4": "1 Sc at 2.04 Å and 3 Ag (1 at 2.40, 1 at 2.47 and 1 at 2.80 Å)"}, "shortest_distances_of_other_pairs_Å": {"Ag–Sc": 3.49, "Sc–Sc": 3.72}, "lowest_mixture_of_other_formulas": [{"formula": "Ag2ScF5", "space_group": "Pnma", "share_of_atoms": 0.842, "formation_energy_eV_per_atom": -2.72, "structure_is_by_analogy": true}, {"formula": "AgF2", "space_group": "Pbca", "share_of_atoms": 0.158, "formation_energy_eV_per_atom": -1.328, "structure_is_from": "the Materials Project"}], "energy_above_that_mixture_meV_per_atom": 58}, "notes_on_the_results": {"notes": ["DFT reaches this structure both by itself and after a learned potential has taken the relaxation's first steps. No distortion of lower symmetry was looked for, except any that an order of spins or orbitals brings, so the crystal may be unstable against one.", "In a separate calculation of its elastic constants at 0 K, a strain lowered the structure's energy, so it came out mechanically unstable. These values are for it undistorted.", "Through its 4 F, Ag1 shares edges with 2 Ag, and corners with 4 Sc. Through its 6 F, Ag2 shares edges with 2 Ag and 4 Sc, and corners with 4 Ag (Ag–F–Ag 69 to 144°). Through its 6 F, Ag3 shares edges with 3 Ag and 4 Sc, and corners with 4 Ag (Ag–F–Ag 69 to 144°). Through its 8 F, Sc shares edges with 8 Ag and 2 Sc, and corners with 2 Ag.", "Without a U, the gap in r²SCAN of a compound with moments on an open d shell can be several times too narrow."]}, "run_times": {"relaxation_and_ground_state": ["The learned potential PET-MAD, first guess at the structure, which DFT may not use (19 atoms): 19 s on 4 vCPUs (AMD EPYC).", "r²SCAN single point, 3 runs (19 atoms): from 13 s (72 k-points, light settings) to 28 s (36 k-points, spin-polarised) on 4 vCPUs (AMD EPYC), summing to 69 s.", "r²SCAN single point, 15 runs (spin-polarised): from 5 s (19 atoms, 80 k-points, light settings) to 38 s (38 atoms, 81 k-points) on 16 vCPUs (AMD EPYC), summing to 4.0 min.", "r²SCAN relaxation, 2 runs (19 atoms, spin-polarised): 35 s (60 k-points, 9 steps) and 44 s (150 k-points, 8 steps) on 16 vCPUs (AMD EPYC).", "r²SCAN single point with band energies, 2 runs (38 atoms, 81 k-points, spin-polarised): 63 s (bands at 58 k-points) and 77 s (bands at 92 k-points) on 16 vCPUs (AMD EPYC).", "Together these used 2.2 vCPU-hours."]}}